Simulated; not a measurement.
{"material": "amorphous Zr₆₀Ba₄₀ oxide", "nominal_atomic_percent": {"Ba": 15.38, "O": 61.54, "Zr": 23.08}, "how_its_cells_were_made": "The learned potential PET-MAD-S 1.6 cooled 6 melts of about 100 atoms (starting temperature 4200 to 4400 K) at 91 to 97 K/ps, with its pressure corrected to DFT's, to 45% of their starting temperature, and then to 300 K in a few ps. VASP, in r²SCAN+rVV10 without spin, then relaxed each glass's atoms and volume at 0 K. Springs kept the hot anions from pairing. So fast a quench leaves more disorder than a real glass has, and the composition may really crystallise or unmix.", "cell": "Number 5 of 6. One cell's values scatter about the glass's.", "atoms_in_the_cell": {"Ba": 16, "O": 62, "Zr": 23}, "structure": {"method": "A learned potential's quench, last relaxed in r²SCAN+rVV10 by our DFT code.", "cubic_cell_side_angstrom": 11.889, "positions_angstrom": {"Ba": [[11.17, 4.83, 2.37], [3.31, 10.57, 10.39], [9.24, 10.27, 9.97], [3.61, 0.07, 5.77], [0.43, 11.18, 7.23], [3.43, 8.8, 3.56], [11.87, 6.11, 6.5], [9.47, 6.38, 9.79], [1.68, 5.29, 10.63], [8.49, 7.75, 2.31], [3.24, 5.08, 5.78], [5.81, 9.0, 6.71], [6.83, 1.05, 10.09], [3.19, 4.9, 2.37], [6.92, 2.8, 2.73], [0.53, 1.06, 11.01]], "O": [[5.4, 3.14, 9.55], [1.26, 10.24, 4.61], [5.26, 10.32, 4.66], [8.33, 4.78, 4.49], [1.1, 9.39, 2.14], [10.96, 8.03, 11.24], [8.25, 11.17, 5.02], [4.52, 0.88, 11.39], [9.74, 1.53, 11.05], [6.22, 10.23, 10.49], [4.56, 8.36, 9.18], [1.34, 3.86, 6.99], [6.57, 4.65, 7.13], [9.01, 0.58, 8.63], [2.83, 0.17, 3.29], [9.29, 3.69, 9.22], [6.6, 5.62, 2.29], [10.49, 3.57, 6.39], [8.08, 11.41, 0.24], [8.49, 5.29, 0.05], [1.97, 11.79, 0.89], [8.57, 0.77, 2.97], [1.72, 8.32, 11.1], [10.79, 10.49, 3.5], [11.79, 10.63, 9.83], [6.38, 6.04, 10.19], [7.15, 9.79, 2.53], [1.04, 6.83, 8.7], [10.99, 7.55, 2.4], [1.22, 7.23, 4.5], [1.27, 6.16, 1.19], [11.22, 0.22, 1.4], [3.72, 2.53, 1.43], [3.68, 5.6, 8.46], [8.32, 10.05, 7.35], [1.05, 4.03, 4.15], [10.43, 8.28, 5.42], [7.72, 8.06, 8.84], [4.33, 4.96, 11.86], [1.59, 1.41, 6.2], [2.58, 0.42, 8.47], [9.32, 2.86, 1.42], [3.54, 7.73, 6.43], [5.98, 1.27, 4.74], [10.16, 0.77, 6.25], [1.91, 9.34, 8.39], [6.22, 0.58, 7.36], [5.91, 0.26, 2.01], [4.59, 6.54, 3.99], [6.81, 8.17, 0.24], [11.77, 1.23, 3.95], [5.57, 4.03, 4.78], [2.58, 2.91, 10.15], [6.44, 3.29, 0.15], [11.32, 4.17, 11.57], [8.03, 2.45, 6.72], [4.07, 2.72, 7.01], [0.06, 1.9, 8.53], [10.54, 8.43, 8.29], [4.38, 10.27, 1.03], [7.35, 7.37, 5.45], [9.32, 6.14, 7.2]], "Zr": [[0.94, 11.44, 2.73], [10.09, 2.22, 8.08], [6.37, 5.86, 4.34], [0.36, 2.72, 5.44], [3.82, 0.43, 1.53], [5.94, 2.52, 6.31], [6.45, 5.26, 0.27], [2.94, 7.62, 8.23], [0.0, 8.67, 4.01], [5.48, 4.9, 8.8], [9.07, 8.19, 6.85], [9.53, 3.55, 11.39], [9.42, 0.81, 1.06], [6.3, 8.22, 10.16], [6.36, 10.3, 0.74], [8.11, 0.11, 6.87], [10.02, 0.19, 4.25], [4.27, 2.88, 11.37], [0.32, 8.69, 9.61], [8.6, 4.46, 6.38], [0.49, 7.95, 0.84], [6.66, 11.35, 3.75], [2.27, 2.32, 8.11]]}}, "density": {"method": "The volume that VASP's r²SCAN+rVV10 gave after the learned potential's quench.", "known_error": "It was 4% from the measured density (root mean square) in 45 oxide glasses and dense films.", "g_per_cm3": 5.22}, "thermal_conductivity": {"method": "Calculated by the harmonic theory of Allen and Feldman, in r²SCAN+rVV10 without spin, by our plane-wave PAW DFT code. That relaxed the cell's atoms again at its volume, to 0.003 eV/Å, and found its force constants by perturbation theory, at 500 eV and Γ. They were interpolated to 4×4×4 wavevectors, with the long-ranged forces of the Born charges. A mode's diffusivity sums its couplings to the others by the heat flux, and we gave that sum's delta function a Gaussian's standard deviation of 0.89 meV, which is four spacings of the lower half of the modes. The modes have Bose–Einstein statistics, and the structure is frozen at every temperature. Anharmonicity, the long free paths of sound waves, any electrons' heat and a film's interfaces are left out.", "known_error": "It usually reads low, and it failed its check on films. For about 55 bulk oxide glasses at room temperature, it gave a median 0.8 of the measured value, and 0.65 to 1.1 for eight in ten. About a quarter of those were measured as diffusivities, which we multiplied by our own heat capacities. For 19 oxide and nitride films the median was 0.8 too, but that range was 0.5 to 1.6, and it predicted the changes between one laboratory's films no better than assuming none. In–Zn and In–Ga–Zn oxides read 0.45 to 0.75, and no oxide of Hf or Zr could be checked. Other temperatures are nearly unchecked, and the cold values can be much lower still, as Si₃N₄'s was at 100 K.", "at_300_k_w_per_m_k": 0.661, "along_x_y_and_z_at_300_k_w_per_m_k": [0.655, 0.625, 0.701], "by_temperature_w_per_m_k": {"100 K": 0.377, "150 K": 0.492, "200 K": 0.571, "250 K": 0.624, "300 K": 0.661, "400 K": 0.704, "500 K": 0.728, "600 K": 0.742}}, "dielectric_response": {"method": "Perturbation theory in r²SCAN+rVV10 by our DFT code, on a shifted 2×2×2 mesh, with the ions' part from the harmonic modes at Γ. One soft mode can dominate that part in a cell.", "known_error": "These weren't themselves checked against measurements. In 356 oxide cells both constants were a median 2% above those of a method in VASP, whose static constant erred by about 25% against measured oxides. That one was 1.6 to 1.8 times too high for five of nine films with much La or Zr, and only 0.4 to 0.6 of the four highest measured constants, those of Nb₂O₅, SrTa₂O₆, LaLuO₃ and a bismuth borate.", "electronic_dielectric_constant": 3.87, "static_dielectric_constant": 18.4, "mean_born_charges_e": {"Ba": 2.75, "O": -2.45, "Zr": 4.7}}, "run_times": ["r²SCAN+rVV10 relaxation, perturbation theory with a field and Allen–Feldman sums in our DFT code (101 atoms): 545 s on 16 vCPUs (AMD EPYC)."]}